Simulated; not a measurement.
{"formula": "Mg4RhPt2Au", "space_group": "R-3m", "property": "plasma frequency and Fermi velocity", "method": {"name": "r²SCAN", "program": "The DFT code and BoltzTraP2 26.3.1", "known_error": "In our tests on 28 metals, its plasma frequencies missed the measured ones by 13% in the median and were mostly too high, most of all in the magnets Fe and FeSn, at 1.7 and 2.6 times the measured."}, "notes": ["BoltzTraP2 interpolated the bands from 1248 irreducible k-points. The sums over the Fermi surface are at 300 K, without spin–orbit coupling. The plasma frequency is Drude's, unscreened. All electrons are taken to have one mean free path λ, which isn't calculated. Correlations that make electrons heavier are left out."], "structure": {"cell": {"a": 4.46, "c": 21.816}, "sites": [["Mg", "6c", 0, 0, 0.1224], ["Mg", "6c", 0, 0, 0.3727], ["Rh", "3a", 0, 0, 0], ["Pt", "6c", 0, 0, 0.2503], ["Au", "3b", 0, 0, 0.5]], "relaxed_in": "r²SCAN", "starting_structure": "a calculated one from the Alexandria database"}, "values": {"plasma_frequency_eV": 6.25, "rms_fermi_velocity_1e5_m_per_s": 6.99, "resistivity_times_mean_free_path_1e-16_ohm_m2": 9.67, "lowest_plasma_frequency_eV": 6.11, "highest_plasma_frequency_eV": 6.32, "resistivity_times_mean_free_path_along_best_axis_1e-16_ohm_m2": 9.56, "resistivity_times_mean_free_path_along_worst_axis_1e-16_ohm_m2": 9.91}, "ground_state": {"method": "r²SCAN", "program": "dft", "energy_above_hull_meV_per_atom": 32, "magnetic_order": "none"}, "notes_on_the_results": {"notes": ["The plasma frequency is 6.32 eV in the ab plane and 6.11 along c, with a root mean square of 6.25. On their own k-mesh, these sums have 0.48 states per eV and atom at the Fermi level.", "The resistivity times λ is 9.56 × 10⁻¹⁶ Ω m² in the ab plane and 9.91 along c, with a harmonic mean of 9.67."]}, "run_times": {"this_property": ["r²SCAN single point with band energies, 2 runs (8 atoms, 392 k-points): 16 s (bands at 88 k-points) and 23 s (bands at 169 k-points) on 4 vCPUs (AMD EPYC).", "r²SCAN single point with band energies, 5 runs (8 atoms, 392 k-points): from 10 s (bands at 320 k-points) to 22 s (bands at 1,248 k-points) on 16 vCPUs (AMD EPYC), summing to 71 s.", "BoltzTraP2, band interpolation and Boltzmann transport, 4 runs (8 atoms, 5 bands): from 17 s (512 irreducible k-points) to 29 s (1,248 irreducible k-points) on 4 vCPUs (AMD EPYC), summing to 85 s.", "Together these used 27 vCPU-minutes."]}}